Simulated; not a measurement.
{"formula": "MgCoGe", "space_group": "P4/nmm", "property": "vacancy", "of": {"defect": "Ge vacancy", "charge": 0}, "method": {"name": "r²SCAN supercell, relaxed in a fixed cell", "program": "dft", "known_error": "In 25 pure metals the vacancy's energy was 0.3 eV from the measured one on average and up to 1.1 eV off; no alloy or metallic compound was checked, and of magnetic compounds only two oxides, whose O vacancies were 0.3 and 0.9 eV too high."}, "caution": "The crystal's structure or ground state is in some doubt; see the notes after the results.", "structure": {"origin_choice": 2, "cell": {"a": 3.858, "c": 6.112}, "sites": [["Mg", "2c", 0.25, 0.25, 0.3182], ["Co", "2a", 0.75, 0.25, 0], ["Ge", "2c", 0.25, 0.25, 0.7757]], "relaxed_in": "r²SCAN", "starting_structure": "a calculated one from the Materials Project"}, "values": {"formation_energy_with_its_atom_put_in_its_element_eV": null, "element_as": null, "change_of_net_moment_muB": null}, "ground_state": {"method": "r²SCAN", "program": "dft", "energy_above_hull_meV_per_atom": 0, "magnetic_order": "antiferromagnetic", "kind_of_order_is_decided_in_this_method": false}, "notes_on_the_results": {"notes": ["Its energy isn't settled. It changes the moments of atoms over 5.1 Å away by up to 0.4 μB, so the supercell has left the crystal's magnetic state. In a supercell of 48 atoms that repeats every 9.8 Å, the calculation gave 2.65 eV for the vacancy, against Ge (space group Fd-3m). A lone vacancy's energy in this crystal may be very different, so nothing here counts as a value. A learned potential (PET-OMat) gave DFT its first guess.", "The remaining notes are on the crystal's structure and ground state.", "An estimate puts this formula's other structure higher. It rests on a stored DFT result in the DFT code's r²SCAN+rVV10, shifted by a fit to the scale of the DFT code's r²SCAN. Only the shift depends on a structure that a learned potential relaxed.", "The magnetic order is undecided, since the lowest states are too close to rank with confidence. DFT often gives a metal weak moments that the real one lacks, so this one's may not be real."]}, "run_times": {"this_property": ["The learned potential PET-OMat, relaxations of a supercell with a vacancy (47 atoms, 1 defect position): 26 s on 16 vCPUs (AMD EPYC).", "r²SCAN relaxation in a fixed cell, 2 runs (3×3×3 k-mesh, spin-polarised, 4 steps): 77 s (47 atoms) and 3.1 min (48 atoms) on 16 vCPUs.", "r²SCAN single point, 2 runs (6 atoms, spin-polarised): 22 s (216 k-points) and 63 s (1,536 k-points) on 4 vCPUs (Intel Xeon).", "r²SCAN single point, 2 runs (47 atoms, spin-polarised): 1.8 min (3×3×3 k-mesh) and 7.9 min (192 k-points) on 16 vCPUs.", "Together these used 4.0 vCPU-hours.", "Its runs, timed or not, include those on the perfect crystal, but not any shared ones behind its element's energy."]}}